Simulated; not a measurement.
{"material": "amorphous Si₆₅Al₃₅ oxynitride with 22% N", "family": "silicate glasses and oxynitrides", "design": {"base": "Si", "second": "Al", "second_percent": 35, "third": null, "third_percent": 0, "fourth": null, "fourth_percent": 0, "nitrogen": 22}, "nominal_atomic_percent": {"Al": 13.24, "N": 13.68, "O": 48.5, "Si": 24.58}, "method": "One cell of this glass, which learned potentials quenched from the melt and DFT then relaxed. One cell's values scatter about the glass's. Springs kept the hot anions from pairing. So fast a quench leaves more disorder than a real glass has, and the composition may really crystallise or unmix. VASP then calculated the cells in r²SCAN+rVV10 at one k-point, without spin. A cell counts as relaxed if no force is over 0.15 eV/Å. A learned potential proposes how the ions follow a strain or a field, and directions in which it slides are pinned. That can leave one cell's modulus a fifth too high. The moduli are Voigt's averages, an upper bound. Neighbours are counted within 1.32 times the cation's usual distance to its three nearest anions, and their means are over the cations. The mean bond length averages each kind of bond's median. The formation energy is from the elements' crystals and molecules, whose runs had their own cutoff and k-meshes, with no correction. The electrons' responses are plain r²SCAN's. The spectrum is of independent electrons on a finer mesh, with the empty bands raised by HSE06's shift. Tauc's line is fitted where α is 30,000 to 200,000 per cm, and no gap is given where it ends well below the cells' lowest transitions. The index is at 633 nm, from ε∞ in a finite field, with that spectrum's dispersion.", "check_against_measurements": {"summary": "Against measurements on dense films and bulk glasses of oxides and oxynitrides, this method's mean error, and its root-mean-square error in a change, were: density 1% low and 5% (45 cases); Young's modulus 18% low and 21% (29 cases); index 1% high and 3% (34 cases); dielectric constant κ 3% low and 37% (76 cases); Tauc gap 13% low and 23% (31 cases, and 1 with no value). Over amorphous materials of all sorts, they were 1% high and 2% for 50 bond lengths, and 1% high and 13% for 53 coordination numbers. No formation energy or thermal conductivity was compared.", "properties": {"density": {"bar": "met", "least_change_taken_as_resolved": "12%"}, "Young's modulus": {"bar": "missed, with an error in a change of 21% (23% among films), against a bar of 11% and 64% for predicting no change", "least_change_taken_as_resolved": "26%"}, "refractive index": {"bar": "missed, with an error in a change of 4.1% among films, against a bar of 3.5% and 19% for predicting no change", "least_change_taken_as_resolved": "7%"}, "dielectric constant κ": {"bar": "missed, with an error in a change of 37% (45% among films), against a bar of 15% and 90% for predicting no change", "least_change_taken_as_resolved": "45%"}, "Tauc gap": {"bar": "missed, with an error in a change of 23%, against a bar of 9% and 39% for predicting no change", "least_change_taken_as_resolved": "26%"}, "mean bond length": {"bar": "missed, with an error in a change of 2.7% among films, against a bar of 2% and 22% for predicting no change", "least_change_taken_as_resolved": "4%"}, "mean coordination number": {"bar": "missed, with an error in a change of 13% (15% among films), against a bar of 10% and 69% for predicting no change", "least_change_taken_as_resolved": "17%"}}}, "atoms_in_the_cell": {"Al": 14, "N": 14, "O": 50, "Si": 25}, "density_g_per_cm3": 2.544, "youngs_modulus_gpa": 111.732, "mean_coordination": 4.0, "mean_bond_length_angstrom": 1.699, "formation_energy_ev_per_atom": -2.533, "bulk_modulus_gpa": 68.435, "shear_modulus_gpa": 45.498, "failures": [], "structure_from_the_learned_potential": {"cubic_cell_side_angstrom": 11.078, "positions_angstrom": {"Al": [[0.848, 2.369, 10.559], [5.88, 1.244, 7.246], [8.187, 1.159, 5.338], [4.882, 8.579, 2.73], [0.443, 8.614, 5.854], [11.044, 8.713, 0.344], [6.88, 7.194, 7.606], [8.885, 6.76, 0.522], [2.613, 1.168, 7.916], [5.995, 10.341, 5.479], [6.125, 3.185, 4.736], [10.86, 5.473, 10.274], [3.629, 1.962, 0.865], [10.444, 2.834, 4.015]], "N": [[1.852, 1.403, 0.617], [10.55, 5.607, 8.498], [9.067, 1.709, 3.916], [4.81, 0.48, 1.378], [5.523, 10.051, 3.685], [9.59, 4.914, 0.485], [2.969, 3.662, 1.767], [2.334, 1.856, 6.26], [6.35, 8.314, 8.978], [9.565, 6.823, 2.224], [6.368, 1.816, 3.374], [1.534, 4.419, 7.255], [1.256, 4.249, 10.48], [7.837, 10.528, 5.691]], "O": [[0.838, 5.34, 1.84], [5.978, 6.917, 6.134], [8.337, 9.985, 8.334], [4.652, 2.559, 10.683], [3.699, 10.565, 10.39], [1.756, 10.815, 2.769], [7.824, 7.009, 4.333], [2.692, 6.246, 0.359], [6.949, 2.195, 6.006], [6.071, 3.646, 8.503], [3.348, 1.818, 3.679], [10.526, 7.177, 10.771], [4.78, 0.638, 5.732], [2.964, 8.309, 9.529], [10.222, 2.359, 10.807], [1.138, 9.68, 10.682], [5.867, 10.456, 7.435], [1.551, 9.029, 4.627], [8.301, 2.861, 1.604], [7.24, 7.018, 0.178], [4.573, 3.184, 5.487], [10.397, 9.734, 6.558], [10.949, 2.911, 5.661], [0.504, 8.531, 2.258], [8.743, 3.584, 7.789], [5.387, 7.126, 3.481], [6.313, 10.691, 10.159], [1.722, 2.341, 8.96], [5.361, 8.825, 0.637], [7.234, 1.414, 8.392], [2.108, 6.092, 8.917], [3.173, 8.614, 2.491], [4.795, 6.586, 10.154], [0.949, 7.27, 6.786], [2.155, 10.65, 8.377], [6.459, 4.827, 4.424], [8.432, 8.022, 6.655], [7.832, 5.94, 8.285], [7.924, 0.269, 1.841], [4.376, 1.705, 8.208], [9.336, 5.612, 6.125], [7.854, 3.297, 10.228], [1.97, 3.937, 4.532], [9.439, 9.389, 0.578], [0.842, 2.217, 2.99], [10.027, 4.344, 3.309], [10.293, 7.696, 4.7], [3.651, 4.179, 8.96], [10.547, 0.365, 1.705], [9.325, 9.513, 3.131]], "Si": [[9.015, 3.295, 0.234], [8.95, 6.997, 5.436], [2.063, 4.827, 0.889], [8.81, 9.7, 6.798], [7.943, 1.727, 2.671], [5.535, 0.435, 2.867], [4.744, 3.031, 9.181], [5.077, 10.451, 0.119], [10.125, 8.117, 3.065], [1.399, 3.282, 5.983], [7.547, 2.951, 8.697], [10.298, 5.294, 2.089], [0.987, 0.865, 1.928], [5.986, 7.66, 10.506], [9.117, 5.169, 7.709], [9.27, 10.45, 1.783], [6.295, 6.411, 4.595], [0.928, 5.972, 7.677], [2.34, 3.066, 3.217], [6.748, 9.949, 8.764], [2.424, 9.824, 9.729], [3.189, 6.799, 9.992], [2.057, 4.042, 8.871], [3.722, 1.847, 5.307], [1.854, 9.246, 3.081]]}}, "structure_relaxed_by_dft": {"cubic_cell_side_angstrom": 11.066, "positions_angstrom": {"Al": [[0.846, 2.359, 10.548], [5.868, 1.236, 7.236], [8.177, 1.156, 5.323], [4.882, 8.571, 2.71], [0.452, 8.618, 5.855], [11.039, 8.704, 0.348], [6.864, 7.191, 7.598], [8.887, 6.768, 0.528], [2.604, 1.165, 7.911], [5.975, 10.313, 5.485], [6.123, 3.183, 4.737], [10.858, 5.471, 10.27], [3.624, 1.964, 0.862], [10.43, 2.818, 4.013]], "N": [[1.857, 1.388, 0.607], [10.532, 5.585, 8.493], [9.055, 1.695, 3.897], [4.793, 0.482, 1.381], [5.5, 10.043, 3.69], [9.584, 4.914, 0.49], [2.974, 3.655, 1.769], [2.326, 1.848, 6.252], [6.343, 8.31, 8.973], [9.562, 6.817, 2.232], [6.354, 1.814, 3.376], [1.54, 4.417, 7.244], [1.262, 4.236, 10.484], [7.822, 10.515, 5.682]], "O": [[0.843, 5.332, 1.851], [5.973, 6.931, 6.116], [8.33, 9.985, 8.327], [4.657, 2.555, 10.672], [3.713, 10.55, 10.354], [1.744, 10.802, 2.774], [7.822, 7.013, 4.323], [2.691, 6.239, 0.363], [6.94, 2.186, 6.006], [6.059, 3.647, 8.476], [3.354, 1.809, 3.677], [10.53, 7.169, 10.76], [4.775, 0.637, 5.734], [2.966, 8.291, 9.501], [10.208, 2.364, 10.792], [1.157, 9.659, 10.683], [5.853, 10.438, 7.43], [1.569, 9.015, 4.631], [8.274, 2.856, 1.59], [7.241, 7.014, 0.181], [4.568, 3.183, 5.483], [10.388, 9.733, 6.552], [10.927, 2.897, 5.661], [0.504, 8.528, 2.258], [8.725, 3.575, 7.751], [5.388, 7.111, 3.45], [6.321, 10.686, 10.16], [1.723, 2.34, 8.953], [5.359, 8.82, 0.644], [7.213, 1.41, 8.395], [2.088, 6.073, 8.921], [3.172, 8.604, 2.467], [4.793, 6.574, 10.143], [0.937, 7.267, 6.787], [2.151, 10.626, 8.354], [6.47, 4.825, 4.426], [8.418, 8.018, 6.658], [7.812, 5.926, 8.265], [7.903, 0.266, 1.825], [4.365, 1.703, 8.197], [9.337, 5.613, 6.112], [7.85, 3.324, 10.197], [1.964, 3.924, 4.529], [9.425, 9.36, 0.584], [0.844, 2.21, 2.984], [10.023, 4.329, 3.31], [10.287, 7.703, 4.701], [3.65, 4.184, 8.961], [10.532, 0.368, 1.689], [9.318, 9.514, 3.132]], "Si": [[8.999, 3.302, 0.23], [8.942, 7.002, 5.434], [2.067, 4.821, 0.901], [8.798, 9.697, 6.789], [7.924, 1.723, 2.661], [5.5, 0.441, 2.878], [4.741, 3.027, 9.169], [5.076, 10.45, 0.123], [10.114, 8.114, 3.068], [1.39, 3.27, 5.981], [7.535, 2.953, 8.674], [10.289, 5.288, 2.095], [0.986, 0.858, 1.915], [5.983, 7.651, 10.495], [9.105, 5.162, 7.694], [9.254, 10.443, 1.776], [6.291, 6.411, 4.579], [0.916, 5.962, 7.667], [2.342, 3.058, 3.214], [6.744, 9.944, 8.762], [2.429, 9.808, 9.711], [3.185, 6.787, 9.981], [2.055, 4.044, 8.866], [3.716, 1.845, 5.309], [1.858, 9.232, 3.078]]}}, "run_times": ["melt and quench on the learned potential PET-MAD-S 1.6 (with VASP's single points, to correct its pressure), 6 runs (98 to 103 atoms): 2,656 to 6,568 s each on 4 vCPUs (AMD EPYC, Intel Xeon).", "r²SCAN+rVV10 relaxation in VASP, 6 runs (98 to 103 atoms): 191 to 357 s each on 16 vCPUs (AMD EPYC, Intel Xeon).", "r²SCAN response to a field in VASP, 4 runs (98 to 103 atoms): 632 to 1,000 s each on 16 vCPUs (AMD EPYC, Intel Xeon).", "r²SCAN+rVV10 force constants in VASP, 4 runs (98 to 103 atoms): 427 to 873 s each on 16 vCPUs (AMD EPYC).", "r²SCAN+rVV10 elastic constants in VASP, 6 runs (98 to 103 atoms): 552 to 1,235 s each on 16 vCPUs (AMD EPYC).", "HSE06 levels in VASP, 4 runs (98 to 103 atoms): 87 to 157 s each on 16 vCPUs (AMD EPYC).", "r²SCAN optical spectrum in VASP, 4 runs (98 to 103 atoms): 523 to 913 s each on 16 vCPUs (AMD EPYC).", "r²SCAN response to a field in VASP (again, by damped steps, as the Born charges had missed their sum rule) (103 atoms): 2,005 s on 16 vCPUs (AMD EPYC)."]}